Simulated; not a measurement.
{"conductor": "MoSi2 (C11b)", "boundary": "(115)[1-10] symmetric tilt boundary", "disorientation_deg": 69, "series": ["The resistance of grain boundaries in MoSi2 (C11b): symmetric tilt about [1-10]", "The resistance of the (115)[1-10] symmetric tilt boundary in C11b conductors"], "method": "Landauer transmission at zero bias between two semi-infinite perfect crystals, from plane-wave PAW DFT in our DFT code, in r²SCAN, PBEsol and LAK (the meta-GGA of Lebeda, Aschebrock and Kümmel), all on one structure. The junction's potential comes from a slab of 347 atoms, with about 25 Å or more of each crystal, k-points that span 57 Å or more, Fermi–Dirac occupations at 300 K and no search for lower electronic states. Each crystal's potential comes from a bulk run of its own. The plane waves fade out smoothly around 450 eV in r²SCAN, 300 eV in PBEsol and 570 eV in LAK. The conductance per area, G, is averaged over the electrons' energies at 300 K, with the atoms at rest, and is summed over 1,071 inequivalent k-points in r²SCAN, which the program refined. With G₁ and G₂ the perfect crystals' ballistic conductances, the specific resistance is 1/G − (1/G₁ + 1/G₂)/2, a formula that takes the arriving electrons' directions to be randomised. 1 fΩ m² is 10⁻¹⁵ Ω m². In r²SCAN, PBEsol and LAK we left out the program's second self-consistent run, at 300 K and on refined k-points.", "structure_found_by": "The clean boundary is flat, ordered and at 0 K. 763 trials on interatomic potentials, ranked by the learned potential PET-MAD, proposed its forms, at the crystal's own composition. r²SCAN relaxed the best in a periodic bicrystal, whose boundaries are about 12 Å apart, and this is the lowest that ended soundly, or the simplest that ties with it. It was then set between two perfect crystals at r²SCAN's lattice, which were held at the offset of that bicrystal's grains, and r²SCAN relaxed the 24 Å between them again, in a slab with about 7 Å or more of each.", "tests": "On 15 ordered grain boundaries in 11 conductors, 25 Å of each crystal in the slab changed the resistance by at most 0.5%. Relaxing a region about 10 Å thicker around each of those boundaries changed its resistance by at most 2%. As a second code, SIESTA with TBtrans repeated 200 of our smaller ordered boundaries in PBEsol, on the same structures and by the same formula. Of those, 95 had a guest, and 183 were drawn at random. It gave no result on 2 more. Our DFT code's whole resistance differed from SIESTA's by a median 1.3%, and by at most 20%.", "lab_check": "We found no usable measurement of the resistance of a boundary or fault in such a compound. On elemental metals' clean boundaries this method missed its lab check, as in earlier studies, since real polycrystals resisted up to several times as much.", "doubts": ["Some of these results are doubtful; see the notes after them."], "results": {"r²SCAN": {"specific_resistance_fOhm_m2": 9.37, "conductance_per_fOhm_m2": 0.05987, "perfect_crystal's_ballistic_conductance_per_fOhm_m2": 0.136, "percent_of_channels_reflected": 56.1, "program's_estimate_of_the_k_sum's_error_in_the_conductance_percent": 1.0}, "PBEsol": {"specific_resistance_fOhm_m2": 8.61, "conductance_per_fOhm_m2": 0.06622, "perfect_crystal's_ballistic_conductance_per_fOhm_m2": 0.154, "percent_of_channels_reflected": 57.0, "program's_estimate_of_the_k_sum's_error_in_the_conductance_percent": 1.0}, "LAK": {"specific_resistance_fOhm_m2": 10.5, "conductance_per_fOhm_m2": 0.0529, "perfect_crystal's_ballistic_conductance_per_fOhm_m2": 0.119, "percent_of_channels_reflected": 55.7, "program's_estimate_of_the_k_sum's_error_in_the_conductance_percent": 0.8}}, "range_across_methods_as_percent_of_their_mean": 20.3, "resistivity_that_one_such_boundary_across_a_line_every_10_nm_would_add_uOhm_cm": {"r²SCAN": 93.7, "PBEsol": 86.1, "LAK": 105}, "copper_calculated_likewise": {"boundary": "Σ5 (210)[001] symmetric tilt boundary", "specific_resistance_fOhm_m2": {"r²SCAN": 0.142, "PBEsol": 0.14, "LAK": 0.146}, "this_boundary's_over_that": {"r²SCAN": 66, "PBEsol": 61, "LAK": 72}}, "the_boundary": {"about": "In r²SCAN, for the clean boundary in the periodic bicrystal. A bond joins unlike atoms within 3.28 Å. An atom is disturbed if its neighbours lie, as a root mean square, over a tenth of the shortest bond from their places in either grain.", "lattice_constants_A": [3.202, 3.202, 7.818], "energy_J_m2": 2.094, "excess_volume_A3_per_A2": 0.25, "repeat's_area_A2": 62.3, "the_boundary's_plane_is": "no mirror or glide plane", "disturbed_atoms_per_nm2": 32.1, "net_bonds_missing_per_nm2": 12.8, "shortest_distances_A": {"bicrystal": {"Mo–Mo": 2.65, "Mo–Si": 2.46, "Si–Si": 2.28}, "bulk": {"Mo–Mo": 3.2, "Mo–Si": 2.6, "Si–Si": 2.58}}}, "its_electrons": {"method": "r²SCAN", "percent_reflected_at_0.15_eV_below_the_Fermi_level_at_it_and_0.15_eV_above": [54, 56, 61], "least_and_most_Bader_charge_e": {"between_the_crystals": {"Mo": [0.09, 0.29], "Si": [-0.28, -0.01]}, "in_the_lower_crystal": {"Mo": 0.16, "Si": -0.08}}}, "structure": {"repeat_in_the_plane_A": [[4.528, 0.0, 0.0], [2.264, 13.7574, 0.0]], "lower_crystal": {"fills_the_heights_below_A": 0.147, "vectors_A": [[-4.528, 0.0, 0.0], [2.264, -13.7574, 0.0], [2.264, -5.9472, 0.6433]], "atoms_A": [["Mo", 3.344, 10.988, 4.121], ["Si", 3.344, 9.498, 6.278], ["Si", 3.344, 8.035, 8.397]]}, "atoms_between_A": [["Mo", 1.08, 5.401, 0.267], ["Si", 5.607, 7.993, 0.489], ["Si", 5.608, 10.609, 0.676], ["Mo", 5.608, 13.2, 0.913], ["Si", 3.344, 2.041, 1.122], ["Si", 3.344, 4.665, 1.317], ["Mo", 3.343, 7.264, 1.559], ["Si", 3.343, 9.85, 1.782], ["Si", 3.344, 12.463, 1.962], ["Mo", 1.081, 1.305, 2.188], ["Si", 1.08, 3.91, 2.41], ["Si", 1.079, 6.532, 2.612], ["Mo", 5.606, 9.123, 2.854], ["Si", 5.608, 11.701, 3.065], ["Si", 3.345, 0.569, 3.241], ["Mo", 3.345, 3.173, 3.464], ["Si", 3.343, 5.78, 3.709], ["Si", 3.341, 8.389, 3.912], ["Mo", 3.344, 10.971, 4.144], ["Si", 3.346, 13.557, 4.329], ["Si", 1.082, 2.44, 4.515], ["Mo", 1.078, 5.048, 4.758], ["Si", 5.603, 7.642, 5.023], ["Si", 5.606, 10.239, 5.214], ["Mo", 5.611, 12.819, 5.416], ["Si", 3.348, 1.675, 5.595], ["Si", 3.343, 4.312, 5.8], ["Mo", 3.337, 6.918, 6.071], ["Si", 3.34, 9.484, 6.341], ["Si", 3.348, 12.085, 6.482], ["Mo", 1.086, 0.92, 6.644], ["Si", 1.08, 3.573, 6.886], ["Si", 1.073, 6.181, 7.119], ["Mo", 5.6, 8.767, 7.427], ["Si", 5.613, 11.32, 7.624], ["Si", 3.353, 0.195, 7.707], ["Mo", 3.347, 2.818, 7.893], ["Si", 3.338, 5.446, 8.205], ["Si", 3.326, 8.028, 8.493], ["Mo", 3.351, 10.598, 8.754], ["Si", 3.358, 13.183, 8.803], ["Si", 1.095, 2.044, 8.903], ["Mo", 1.069, 4.693, 9.215], ["Si", 5.568, 7.255, 9.594], ["Si", 5.615, 9.878, 9.875], ["Si", 3.367, 1.298, 9.999], ["Mo", 5.629, 12.433, 9.988], ["Si", 3.362, 3.918, 10.206], ["Mo", 3.29, 6.529, 10.584], ["Mo", 1.11, 0.609, 10.962], ["Si", 3.345, 9.02, 10.972], ["Si", 3.371, 11.839, 11.036], ["Si", 1.059, 3.1, 11.143], ["Si", 5.368, 5.932, 11.829], ["Mo", 5.635, 8.48, 12.243], ["Si", 5.651, 11.054, 12.28], ["Mo", 3.388, 2.42, 12.289], ["Si", 5.654, 13.656, 12.29], ["Si", 2.736, 4.8, 12.373], ["Si", 1.127, 3.056, 13.465], ["Si", 3.411, 11.8, 13.539], ["Si", 3.411, 8.964, 13.604], ["Mo", 1.153, 0.574, 13.611], ["Mo", 3.517, 6.494, 13.983], ["Si", 3.511, 3.91, 14.403], ["Mo", 5.683, 12.398, 14.577], ["Si", 3.425, 1.268, 14.578], ["Si", 5.686, 9.827, 14.685], ["Si", 1.23, 7.149, 14.915], ["Mo", 1.204, 4.614, 15.418], ["Si", 1.185, 2.0, 15.687], ["Si", 3.429, 13.14, 15.771], ["Mo", 3.432, 10.557, 15.808], ["Si", 3.457, 7.971, 16.067], ["Si", 3.468, 5.414, 16.376], ["Mo", 3.45, 2.761, 16.694], ["Si", 3.439, 0.15, 16.868], ["Si", 5.7, 11.269, 16.942], ["Mo", 5.717, 8.715, 17.131], ["Si", 1.198, 6.139, 17.45], ["Si", 1.189, 3.532, 17.699], ["Mo", 1.178, 0.864, 17.937], ["Si", 3.442, 12.033, 18.089], ["Si", 3.45, 9.432, 18.223], ["Mo", 3.457, 6.873, 18.513], ["Si", 3.452, 4.264, 18.779], ["Si", 3.446, 1.626, 18.985], ["Mo", 5.708, 12.768, 19.16], ["Si", 5.712, 10.186, 19.352], ["Si", 5.718, 7.593, 19.549], ["Mo", 1.188, 4.998, 19.829], ["Si", 1.184, 2.39, 20.063], ["Si", 3.445, 13.505, 20.247], ["Mo", 3.448, 10.922, 20.429], ["Si", 3.451, 8.339, 20.66], ["Si", 3.451, 5.735, 20.868], ["Mo", 3.448, 3.121, 21.118], ["Si", 3.447, 0.52, 21.335], ["Si", 5.711, 11.651, 21.508], ["Mo", 5.714, 9.076, 21.722], ["Si", 1.186, 6.483, 21.965], ["Si", 1.185, 3.862, 22.168], ["Mo", 1.183, 1.253, 22.393], ["Si", 3.448, 12.413, 22.612], ["Si", 3.449, 9.801, 22.793], ["Mo", 3.449, 7.215, 23.021], ["Si", 3.449, 4.617, 23.259], ["Si", 3.448, 1.992, 23.454], ["Mo", 5.712, 13.149, 23.666], ["Si", 5.712, 10.557, 23.898], ["Si", 5.713, 7.945, 24.088], ["Mo", 1.184, 5.349, 24.312], ["Si", 1.184, 2.753, 24.547]], "upper_crystal": {"fills_the_heights_above_A": 24.637, "vectors_A": [[4.528, 0.0, 0.0], [-2.264, 13.7574, 0.0], [-2.264, 5.9472, 0.6433]], "atoms_A": [["Mo", 3.448, 2.77, 16.596], ["Si", 3.448, 4.259, 18.753], ["Si", 3.448, 5.723, 20.872]]}}, "notes_on_the_results": {"doubts": ["In r²SCAN, PBEsol and LAK: a crystal has few channels. ", "In the transmission's longer slab r²SCAN leaves a force of 0.21 eV/Å on a relaxed atom."]}, "run_times": ["r²SCAN relaxation between two leads, in our DFT code (179 atoms): 21 s on one H200.", "r²SCAN transmission in our DFT code (347 atoms): 748 s on one H100.", "PBEsol transmission in our DFT code (347 atoms): 637 s on one H100.", "LAK transmission in our DFT code (347 atoms): 852 s on one H100."]}